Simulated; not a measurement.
{"formula": "YbRu", "space_group": "Pm-3m", "property": "magnetic moments under pressure", "method": {"name": "r²SCAN, from cells of slightly less and more volume with the shape and atoms relaxed, at 0 K", "program": "dft", "known_error": "In our tests of r²SCAN on three strongly magnetic metals, the net moment's fall with pressure was within 12% of the measured one in two of them, but three times too small in YFe₂, and in 29 crystals whose d ln m/d ln V was 1 or more, another meta-GGA found no magnetic order in half, and typically differed by a factor of two in the rest."}, "notes": ["The values leave out spin–orbit coupling.", "The remaining notes are on the crystal's structure and ground state.", "r²SCAN binds trivalent Yb too weakly, by about 0.6 eV for each Yb atom beyond its usual error, and divalent YbCl₂ by 0.4, in our tests against measurement. It also puts Yb's filled 4f levels too high, which narrows the gap of a compound of divalent Yb or closes it.", "r²SCAN can give a metal moments that are too large, or that the real one lacks, and can choose the wrong order."], "structure": {"cell": {"a": 3.331}, "sites": [["Yb", "1a", 0, 0, 0], ["Ru", "1b", 0.5, 0.5, 0.5]], "relaxed_in": "r²SCAN", "starting_structure": "a calculated one from the Materials Project"}, "values": {"log_moment_slope_with_log_volume": -0.15, "hydrostatic_bulk_modulus_GPa": 116}, "ground_state": {"method": "r²SCAN", "program": "dft", "energy_above_hull_meV_per_atom": 140, "magnetic_order": "antiferromagnetic"}, "notes_on_the_results": {"notes": ["With 2% less and more volume (steps of 0.02 in ln V), and the shape and atoms relaxed, in the same magnetic order, the pressure changes by +2.43 and −2.23 GPa, which is a bulk modulus of 116 GPa.", "The integral of the spin density's size, which is 0.36 μB per atom, changes by +0.23% when squeezed and by −0.37% when stretched, so d ln m/d ln V is −0.15."]}, "run_times": {"this_property": ["r²SCAN relaxation in a fixed cell, 3 runs (4 atoms, 14×14×14 k-mesh, spin-polarised, 1 step): 20 to 25 s each on 16 vCPUs (AMD EPYC), summing to 67 s."]}}